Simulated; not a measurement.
{"formula": "Ba6PdSe5", "space_group": "C2/m", "property": "Bader charges", "method": {"name": "r²SCAN+rVV10, with Bader's analysis of the density", "program": "our DFT code", "known_error": "In our tests on over 100 crystals, our DFT code's and VASP's mean charges of an element differed by 0.01 e in the median, and by about 0.3 e at most, in perchlorates, where our DFT code's match a calculation with all the electrons."}, "notes": ["A Bader charge is not an oxidation state: in a salt it's usually smaller, and in an alloy it also counts how the atoms share the space.", "Our own script averages the atoms' charges, and gives any maximum of the density on a bond between two like atoms of a non-metal or metalloid to those atoms.", "The remaining notes are on the crystal's structure and ground state.", "The gap in r²SCAN+rVV10 is typically 20 to 30% too narrow, by our tests."], "values": {"mean_charges_e": {"Ba": 1.41, "Pd": -1.28, "Se": -1.43}, "mean_basin_volumes_Å3": {"Ba": 28.6, "Pd": 41.7, "Se": 43.1}}, "structure": {"cell": {"a": 8.066, "b": 13.97, "c": 8.066, "beta": 109.47}, "sites": [["Ba", "4i", 0.2478, 0, 0.7514], ["Ba", "8j", 0.2482, 0.1654, 0.2485], ["Pd", "2a", 0, 0, 0], ["Se", "2d", 0, 0.5, 0.5], ["Se", "4g", 0, 0.3335, 0], ["Se", "4h", 0, 0.1678, 0.5]], "relaxed_in": "r²SCAN+rVV10", "starting_structure": "a calculated one from the Alexandria database"}, "ground_state": {"method": "r²SCAN+rVV10", "program": "our DFT code", "energy_above_hull_meV_per_atom": 41, "magnetic_order": "none"}, "run_times": {"this_property": ["Our DFT code, r²SCAN+rVV10 single point with Bader charges (12 atoms, 96 k-points): 16 s on 16 vCPUs (AMD EPYC)."]}}